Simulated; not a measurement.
{"formula": "K2Cr3Cl2F6", "space_group": "P2_1/c", "property": "magnetic ground state among collinear orders", "method": {"name": "r²SCAN+U (U = 1 eV on Cr)", "program": "dft", "known_error": "On oxides and halides with a U in our tests, it told rightly whether a magnet has a net moment or is an antiferromagnet in 158 of 184, missed measured ordered moments by 0.3 μB on average, and gave an order to 10 of 11 that really have none. Its competing phases and elements may have used one too. Put on one zero, their energies agreed within 0.13 meV per atom in nine of ten, but about one magnetic run in fifty ended in another state."}, "notes": ["The moments are spins alone, and a site's is that within a sphere whose radius is about 0.4 of its atom's shortest bond.", "A label such as Cr1 counts that element's sites, in the structure's order.", "In our tests on five chlorides and bromides, the gap in r²SCAN with a U was up to 1.5 eV too narrow. We have tested no fluoride, whose gap may be several eV too narrow."], "caution": "Some of these results are doubtful; see the notes after them.", "values": {"magnetic_order": "antiferromagnetic", "kind_of_order_is_decided_in_this_method": true, "net_moment_μB_per_formula_unit": 0.0, "site_moments_μB": {"Cr1": [3.09, -3.09], "Cr2": [3.08, -3.08]}, "list_of_orders": [{"order": "the ground state's order (spins opposed in none of the Cr1–Cr2 pairs at 3.32 Å, none at 3.65 Å, all of the Cr2–Cr2 pairs at 5.53 Å and all of the Cr1–Cr2 pairs at 5.57 Å)", "energy_meV_per_magnetic_atom": -13.0}, {"order": "spins opposed in all of the Cr1–Cr2 pairs at 3.32 Å, none at 3.65 Å, none of the Cr2–Cr2 pairs at 5.53 Å and all of the Cr1–Cr2 pairs at 5.57 Å", "energy_meV_per_magnetic_atom": -10.1}, {"order": "spins opposed in all of the Cr1–Cr2 pairs at 3.32 Å, all at 3.65 Å, none of the Cr2–Cr2 pairs at 5.53 Å and all of the Cr1–Cr2 pairs at 5.57 Å", "energy_meV_per_magnetic_atom": -9.8}, {"order": "parallel spins", "energy_meV_per_magnetic_atom": 0}]}, "structure": {"cell": {"a": 6.574, "b": 11.192, "c": 7.419, "beta": 122.76}, "sites": [["K", "4e", 0.3013, 0.0491, 0.6405], ["Cr", "2a", 0, 0, 0], ["Cr", "4e", 0.1585, 0.7463, 0.2761], ["Cl", "4e", 0.3374, 0.1701, 0.0333], ["F", "4e", 0.0533, 0.5832, 0.2911], ["F", "4e", 0.1372, 0.6864, 0.0129], ["F", "4e", 0.259, 0.5924, 0.7451]], "relaxed_in": "r²SCAN+U (U = 1 eV on Cr)", "starting_structure": "a measured one from the Crystallography Open Database"}, "ground_state": {"method": "r²SCAN+U", "program": "dft", "energy_above_hull_meV_per_atom": 0}, "notes_on_the_results": {"notes": ["By their coarse meshes of k-points, the list's energies can be several meV off.", "The lowest calculated mixture of competing phases rests on the fitted energy of Cr, with which that metal's compounds are usually off by 0.1 eV for each of its atoms, and seldom by over 0.3. Alloys and other metal-rich compounds of Cr are left out in r²SCAN+U, and one of them might lower the mixture.", "Spins are parallel out to 3.71 Å, and opposed in all of the Cr2–Cr2 pairs at 5.53 Å and in all of the Cr1–Cr2 pairs at 5.57 Å. The pairs that Cl bridges at over 140° are Cr–Cl–Cr at 5.53 Å (140°) and 5.57 Å (150°), all opposed.", "This is the lowest state found from 19 collinear starts. The list's distances and energies, per Cr, are from rougher runs with fewer k-points, on the structure relaxed from parallel spins. With the full k-points, and relaxed only where that promised a gain, this state lies 13.0 meV per Cr below parallel spins. Relaxing this order promised next to no gain, so its structure is the one to which the parallel start relaxed. The list leaves out further states, from −9.7 up.", "The electrons with a U may settle in several states, and this is the lowest that a search found in this cell."]}}